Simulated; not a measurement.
{"formula": "Cu3SbSe4", "space_group": "P-43m", "property": "electric field gradients and quadrupole couplings", "method": {"name": "r²SCAN", "program": "dft", "known_error": "In our tests on 74 crystals, 83 quadrupole couplings of various elements lay typically 10% from the measured ones, and within 25% four times in five, though small ones can be far off."}, "notes": ["The gradients are for atoms at rest. Vzz is the tensor's principal value of largest size. A coupling is the size of eQVzz/h, for the isotope's tabulated quadrupole moment Q (Stone, IAEA, INDC(NDS)-0833, 2021).", "Spin–orbit coupling is left out, which can move the gradients at and beside Sb. In our tests it moved some heavy elements' by next to nothing, and Bi's in Bi₂Se₃ by over half.", "The remaining notes are on the crystal's structure and ground state.", "r²SCAN puts Cu's and Ag's filled d levels too high, so such a compound's gap is typically 0.6 to 1.1 eV too narrow, and can close."], "caution": "Some of these results are doubtful; see the notes after them.", "structure": {"cell": {"a": 5.658}, "sites": [["Cu", "3c", 0, 0.5, 0.5], ["Sb", "1a", 0, 0, 0], ["Se", "4e", 0.2671, 0.2671, 0.2671]], "relaxed_in": "r²SCAN", "starting_structure": "a guess, made by putting other elements into a known structure and scaling its cell"}, "values": {"sites": {"Cu": {"Vzz_1e21_V_per_m2": 2.26, "asymmetry": 0.0, "Vzz_axis": "along ⟨100⟩", "isotope": "63Cu", "quadrupole_coupling_size_MHz": 12.0, "highest_NQR_line_MHz": 6.02}, "Sb": {"Vzz_1e21_V_per_m2": 0.0}, "Se": {"Vzz_1e21_V_per_m2": 34.5, "asymmetry": 0.0}}}, "ground_state": {"method": "r²SCAN", "program": "dft", "energy_above_hull_meV_per_atom": 0, "magnetic_order": "none"}, "notes_on_the_results": {"notes": ["Among the atoms of Cu, Vzz lies along 3 different directions.", "By Löwdin's projections, Cu's d orbitals hold 9.76 electrons, and dxy + dx²−y² − (dxz + dyz)/2 − dz² is +0.06, with z along the axis of Vzz. These counts move charge from anions to cations, so they compare only between sites with like neighbours, and to about 0.03 electron. A positive imbalance makes Vzz more positive, but uneven p orbitals, which aren't counted, often outweigh it.", "At Se, a coarser mesh of k-points may change the gradient by up to a quarter, or by 0.04 × 10²¹ V/m² where it is small."]}, "run_times": {"this_property": ["r²SCAN single point with electric field gradients, 2 runs (8 atoms): 27 s (11×11×11 k-mesh) and 42 s (2,000 k-points) on 4 vCPUs (AMD EPYC).", "r²SCAN single point (8 atoms, 500 k-points): 21 s on 4 vCPUs (AMD EPYC).", "Together these used 6.0 vCPU-minutes."]}}